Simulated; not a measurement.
{"material": "amorphous SiO₂/largely crystalline HfO₂ with an oxide layer of 50% Gd and 50% Sm, at 3.6×10¹⁴ cations/cm²", "family": "thinner and thicker dipole layers between amorphous silica and largely crystalline hafnia", "design": {"dopant": "Sm", "codopant": "Gd", "share": 50, "cations": 4}, "added_cations_1e14_per_cm2": {"Gd": 1.81, "Sm": 1.81}, "method": "Learned potentials made this structure. NEP89 quenched the two films, and PET-MAD relaxed them, and then, with every mass set to 25 u, melted the middle of the stack at 5000 K, held it at 3200 K for 4.5 ps, cooled it to 1400 K in 9 ps and then to 100 K, and relaxed it. r²SCAN in VASP at 420 eV (PAW, Γ point, dipole correction) then relaxed it for up to 12 steps, towards 0.12 eV/Å. Atoms tagged 0 stayed where the potentials put them, and those tagged 2 moved as one body. A threshold shift is the vacuum step of a blank, which is the same stack with a layer of HfO₂, less this stack's. The learned potential is poor for open 4f shells, so it melted Y in place of Gd, and only the DFT relaxation tells the two apart. There Gd is trivalent, with its 4f electrons held in the core, so their levels are left out of the gap. The learned potential is poor for open 4f shells, so it melted Y in place of Sm, and only the DFT relaxation tells the two apart. There Sm is trivalent, with its 4f electrons held in the core, so their levels are left out of the gap. Our DFT code has no PAW file of Eu, Gd or Yb with 4f in the core, so VASP calculated these cells. The undoped ones are our DFT code's. The blank's layer has as many cations as this one. What HSE06 adds to the blank is taken from a blank with eight. No cell was tested for whether bonds still join the silica to the hafnia.", "check_against_measurements": "At this dose the method failed its check. With La, Al and Y, mean shifts from the blank were 0.165 V off, where predicting no shift gives 0.166, though the three came out in the measured order. From the stack with no layer, which wasn't the check's zero, they were 0.05 V off. The measured values were interpolated or scaled from other doses, and the other elements and quantities are unchecked at this one. Measured with Gd alone, in other stacks: about −0.35 V from a cap of unknown dose, though +0.11 V without the gate's silicon overlayer (Caraveo-Frescas et al., Applied Physics Letters, 2012). No measured shift was compared for Sm.", "limits": "There is no silicon channel, gate metal or fixed charge, and the layer was put at the interface by hand. The potentials have no explicit long-range electrostatics. PET-MAD's energies favour large dipoles more than r²SCAN's do, so it probably exaggerates differences between layers. The slab's free faces can set its gap. The melt's height is fixed by an assumed volume for each oxide, which the added thickness mostly repeats.", "note": "This is one small glass. Its step scatters from glass to glass by 0.6 to 1.2 V, depending on the layer, so only the mean of many is a prediction. A state's shares are of its weight inside VASP's PAW spheres, and another division would give other shares.", "caution": "Some of these results are doubtful; see the notes after them.", "zero_of_the_shifts": "The blank only adds HfO₂ to HfO₂, which should shift nothing, yet its vacuum step lies 0.21 ± 0.05 V from that of the stack with no layer, for an unknown cause. So the zero of these shifts is unsure by about that much, and those from the blank were mostly more negative than the measured ones.", "threshold_shift_of_all_cells_V": {"mean": -0.301, "standard_error": 0.076, "cells": 128, "mean_from_the_stack_with_no_layer": -0.088}, "r2SCAN": {"vacuum_step_hafnia_less_silica_eV": -1.904, "slab_gap_eV": 3.97, "highest_filled_state_shares": {"O": 0.96, "Si": 0.01, "Hf": 0.0, "Gd": 0.01, "Sm": 0.03}, "lowest_empty_state_shares": {"O": 0.15, "Si": 0.0, "Hf": 0.85, "Gd": 0.0, "Sm": 0.0}, "threshold_shift_V": 0.244, "largest_force_left_eV_per_angstrom": 0.215, "dopants": {"Gd": {"effective_coordination_number": 4.75, "oxygen_bond_angstrom": 2.222, "share_of_its_oxygens_on_Si": 0.9, "share_of_its_oxygens_on_Hf": 0.2}, "Sm": {"effective_coordination_number": 5.16, "oxygen_bond_angstrom": 2.32, "share_of_its_oxygens_on_Si": 0.75, "share_of_its_oxygens_on_Hf": 0.5}}, "Si_O_Si_bridges": 38, "oxygens_on_one_Si": 20, "O_O_bonds": 0}, "structure_from_the_learned_potentials": {"cell_angstrom": [10.5, 10.5, 28.0], "elements": "O Si O O O O Si O O O Si O O O Si O O Si O Si O Si O O O Si O Si Si O Si Si O O O O Si O O O O O Si O O O O O Si Si Si Si O O O O O O O O Si O O Si Si Si O O Si O Si O O Hf O Hf Hf Hf Hf O Hf O Hf Hf O O Hf O Hf O Hf O Hf O O Hf O O O Hf O Hf O O O O O O O O O O Hf O O O O O O O O O O O Hf Hf Hf O Hf O O Hf O O O O Hf O Hf O Hf O O O Gd O O O O Sm Gd O O Sm", "tags": "0101000010011010010001010111010000100011110111101101010110111110100100111122112212211212121122221111122122211221212221111222122111121211122221211111111111", "positions_angstrom": [[2.121, 7.28, 5.319], [6.914, 9.33, 9.781], [10.264, 1.556, 8.054], [3.659, 0.488, 16.125], [2.691, 8.242, 7.809], [8.355, 8.876, 6.874], [4.831, 10.38, 6.203], [0.05, 10.174, 6.093], [2.426, 1.225, 12.301], [6.27, 8.581, 8.442], [0.687, 0.964, 6.83], [7.349, 7.191, 13.217], [9.629, 3.754, 9.373], [10.127, 7.461, 5.69], [7.83, 5.768, 17.04], [0.096, 8.623, 8.106], [5.405, 4.219, 6.469], [5.622, 4.842, 10.16], [1.073, 3.748, 7.659], [0.381, 2.865, 8.813], [3.674, 9.359, 5.624], [8.483, 3.542, 10.534], [3.021, 3.514, 5.796], [8.343, 10.138, 9.646], [0.8, 4.905, 5.335], [6.58, 6.999, 14.657], [5.801, 10.237, 10.493], [1.658, 1.196, 10.881], [0.868, 6.426, 5.903], [4.301, 4.096, 10.845], [1.425, 3.586, 6.084], [3.498, 0.993, 8.426], [4.831, 1.484, 5.729], [4.603, 10.494, 7.795], [1.516, 1.528, 15.368], [6.742, 6.724, 6.712], [9.913, 8.779, 6.644], [4.023, 2.496, 8.028], [2.794, 8.68, 14.889], [8.552, 1.964, 10.846], [3.001, 0.58, 9.949], [7.347, 8.051, 10.723], [6.857, 8.356, 6.956], [3.731, 4.109, 13.541], [2.276, 8.715, 12.142], [6.954, 3.918, 10.024], [5.356, 8.414, 12.408], [1.055, 6.288, 7.522], [3.237, 4.603, 12.01], [6.439, 7.358, 11.842], [1.317, 7.613, 8.412], [9.557, 0.086, 15.377], [0.813, 2.128, 5.681], [1.932, 6.082, 14.734], [2.126, 0.716, 7.573], [5.909, 5.967, 11.288], [0.234, 0.393, 10.864], [6.137, 9.443, 5.96], [1.422, 2.518, 9.982], [8.883, 4.384, 11.838], [1.923, 7.274, 11.505], [10.372, 9.807, 14.25], [1.705, 4.126, 11.993], [5.452, 5.758, 7.082], [0.3, 2.559, 15.664], [3.242, 7.932, 6.291], [4.287, 6.706, 6.476], [1.499, 7.287, 9.961], [4.372, 2.923, 6.484], [5.309, 5.519, 8.689], [9.05, 0.428, 10.911], [0.311, 4.069, 15.106], [2.527, 5.694, 17.261], [6.279, 3.436, 18.5], [2.7, 3.373, 20.66], [4.45, 4.788, 21.146], [9.617, 3.53, 18.604], [7.216, 0.488, 17.495], [4.45, 10.035, 21.159], [6.204, 5.9, 20.865], [3.643, 5.268, 15.306], [9.699, 3.37, 20.664], [0.95, 4.785, 21.146], [0.61, 5.939, 16.406], [0.395, 2.593, 17.292], [2.7, 0.648, 20.863], [9.934, 8.863, 18.502], [4.449, 8.661, 22.631], [4.3, 9.106, 16.06], [7.946, 3.412, 22.618], [2.862, 7.348, 18.497], [3.137, 6.239, 11.807], [9.701, 2.119, 22.248], [2.699, 8.622, 20.676], [4.446, 3.416, 22.616], [0.951, 10.033, 21.159], [7.932, 10.367, 15.631], [3.42, 3.514, 16.239], [2.696, 1.713, 18.419], [1.098, 8.239, 14.042], [0.638, 7.287, 18.106], [7.952, 4.785, 21.149], [0.95, 6.22, 22.676], [8.074, 9.764, 18.928], [4.451, 0.976, 22.676], [6.197, 3.375, 20.662], [6.198, 8.623, 20.676], [0.954, 4.447, 19.024], [4.472, 4.302, 18.98], [0.951, 0.975, 22.677], [0.953, 3.414, 22.616], [6.059, 8.49, 15.115], [2.7, 7.366, 22.255], [5.781, 1.811, 17.546], [7.956, 6.219, 22.679], [9.7, 0.642, 20.868], [6.202, 0.648, 20.865], [2.814, 9.124, 17.635], [7.942, 4.554, 19.138], [8.207, 2.105, 18.276], [9.336, 5.06, 17.13], [9.701, 5.898, 20.861], [9.698, 8.619, 20.674], [4.45, 6.221, 22.675], [6.01, 7.874, 18.64], [7.949, 10.033, 21.161], [6.2, 2.123, 22.246], [7.781, 6.439, 15.57], [2.73, 3.637, 18.27], [0.603, 6.946, 12.446], [7.756, 7.051, 18.069], [2.701, 2.124, 22.245], [4.461, 7.148, 19.601], [2.699, 5.9, 20.86], [4.564, 7.331, 17.154], [5.698, 9.617, 17.757], [1.919, 0.44, 17.239], [7.95, 0.974, 22.681], [9.702, 7.366, 22.255], [0.95, 8.661, 22.631], [6.202, 7.368, 22.257], [5.314, 6.036, 14.628], [7.946, 8.66, 22.632], [10.374, 7.377, 15.401], [0.046, 4.897, 12.983], [4.994, 0.547, 13.548], [8.491, 10.341, 12.292], [10.237, 10.163, 16.833], [9.506, 1.722, 15.165], [3.463, 1.899, 14.363], [4.068, 10.07, 11.767], [6.573, 4.752, 17.041], [0.844, 10.048, 19.056], [6.836, 9.915, 13.48]]}, "structure_after_r2SCAN": {"cell_angstrom": [10.5, 10.5, 28.0], "elements": "O Si O O O O Si O O O Si O O O Si O O Si O Si O Si O O O Si O Si Si O Si Si O O O O Si O O O O O Si O O O O O Si Si Si Si O O O O O O O O Si O O Si Si Si O O Si O Si O O Hf O Hf Hf Hf Hf O Hf O Hf Hf O O Hf O Hf O Hf O Hf O O Hf O O O Hf O Hf O O O O O O O O O O Hf O O O O O O O O O O O Hf Hf Hf O Hf O O Hf O O O O Hf O Hf O Hf O O O Gd O O O O Sm Gd O O Sm", "tags": "0101000010011010010001010111010000100011110111101101010110111110100100111122112212211212121122221111122122211221212221111222122111121211122221211111111111", "positions_angstrom": [[2.121, 7.28, 5.319], [7.032, 9.202, 9.78], [10.264, 1.556, 8.054], [3.987, 0.394, 16.067], [2.691, 8.242, 7.809], [8.355, 8.876, 6.874], [4.831, 10.38, 6.203], [0.05, 10.174, 6.093], [2.517, 1.171, 12.257], [6.27, 8.581, 8.442], [0.687, 0.964, 6.83], [7.494, 7.024, 13.072], [9.643, 3.747, 9.393], [10.127, 7.461, 5.69], [8.234, 5.63, 16.847], [0.096, 8.623, 8.106], [5.405, 4.219, 6.469], [5.625, 4.684, 10.075], [1.073, 3.748, 7.659], [0.381, 2.865, 8.813], [3.674, 9.359, 5.624], [8.454, 3.383, 10.47], [3.021, 3.514, 5.796], [8.485, 9.934, 9.595], [0.8, 4.905, 5.335], [6.87, 6.844, 14.574], [6.056, 10.119, 10.671], [1.764, 1.172, 10.831], [0.868, 6.426, 5.903], [4.276, 3.97, 10.728], [1.425, 3.586, 6.084], [3.498, 0.993, 8.426], [4.831, 1.484, 5.729], [4.603, 10.494, 7.795], [1.808, 1.331, 15.287], [6.742, 6.724, 6.712], [9.913, 8.779, 6.644], [4.023, 2.496, 8.028], [3.14, 8.594, 14.793], [8.604, 1.792, 10.649], [3.099, 0.549, 9.94], [7.39, 7.855, 10.647], [6.857, 8.356, 6.956], [3.836, 4.151, 13.411], [2.302, 8.56, 12.211], [6.936, 3.728, 9.894], [5.368, 8.126, 12.321], [1.055, 6.288, 7.522], [3.242, 4.527, 11.898], [6.492, 7.126, 11.761], [1.317, 7.613, 8.412], [9.821, -0.056, 15.249], [0.813, 2.128, 5.681], [2.095, 6.092, 14.82], [2.126, 0.716, 7.573], [6.005, 5.704, 11.269], [0.394, 0.311, 10.691], [6.137, 9.443, 5.96], [1.479, 2.493, 9.933], [8.789, 4.133, 11.846], [1.879, 7.169, 11.507], [10.604, 9.548, 14.192], [1.716, 4.037, 11.965], [5.452, 5.758, 7.082], [0.594, 2.376, 15.542], [3.242, 7.932, 6.291], [4.287, 6.706, 6.476], [1.422, 7.305, 9.978], [4.372, 2.923, 6.484], [5.309, 5.519, 8.689], [9.233, 0.304, 10.78], [0.678, 3.885, 15.015], [2.986, 5.606, 17.206], [6.71, 3.291, 18.328], [3.137, 3.243, 20.471], [4.888, 4.657, 20.957], [9.985, 3.367, 18.452], [7.59, 0.356, 17.39], [4.887, 9.905, 20.97], [6.642, 5.769, 20.676], [3.865, 5.194, 15.177], [10.136, 3.24, 20.475], [1.387, 4.655, 20.957], [1.013, 5.871, 16.606], [0.622, 2.344, 17.165], [3.137, 0.517, 20.674], [10.355, 8.671, 18.236], [4.886, 8.531, 22.442], [4.632, 9.037, 15.992], [8.383, 3.282, 22.429], [3.295, 7.265, 18.475], [3.132, 6.145, 11.641], [10.138, 1.989, 22.058], [3.136, 8.491, 20.487], [4.884, 3.285, 22.427], [1.388, 9.903, 20.97], [8.202, 10.256, 15.523], [3.752, 3.457, 16.113], [2.997, 1.652, 18.269], [1.384, 8.035, 14.17], [1.153, 7.083, 18.343], [8.389, 4.655, 20.96], [1.387, 6.089, 22.487], [8.511, 9.577, 18.764], [4.888, 0.846, 22.487], [6.634, 3.245, 20.473], [6.635, 8.493, 20.487], [1.339, 4.315, 18.787], [4.925, 4.178, 18.829], [1.388, 0.845, 22.488], [1.39, 3.284, 22.427], [6.375, 8.333, 15.038], [3.138, 7.236, 22.066], [6.179, 1.705, 17.342], [8.393, 6.089, 22.49], [10.137, 0.512, 20.679], [6.639, 0.518, 20.676], [3.156, 8.996, 17.511], [8.357, 4.441, 18.97], [8.532, 1.964, 18.245], [9.727, 4.924, 16.982], [10.139, 5.767, 20.672], [10.136, 8.489, 20.485], [4.887, 6.09, 22.486], [6.425, 7.755, 18.49], [8.386, 9.903, 20.972], [6.638, 1.993, 22.057], [8.182, 6.279, 15.35], [3.17, 3.552, 18.145], [0.667, 6.774, 12.561], [8.151, 6.923, 17.854], [3.138, 1.994, 22.056], [4.92, 7.039, 19.533], [3.136, 5.77, 20.671], [4.966, 7.281, 17.099], [6.067, 9.538, 17.698], [2.233, 0.328, 17.148], [8.388, 0.844, 22.492], [10.139, 7.236, 22.066], [1.388, 8.531, 22.442], [6.639, 7.238, 22.068], [5.612, 5.866, 14.66], [8.383, 8.529, 22.443], [10.813, 7.559, 15.971], [-0.012, 4.696, 12.977], [5.143, 0.328, 13.443], [8.847, 10.251, 12.22], [10.523, 10.135, 16.724], [9.811, 1.572, 14.96], [3.731, 1.83, 14.255], [4.123, 9.873, 11.743], [7.02, 4.572, 16.857], [1.211, 9.896, 18.88], [7.053, 9.728, 13.225]]}, "notes_on_the_results": {"known_limit": "Where our DFT code holds a lanthanide's 4f shell in the core, it uses pslibrary's PAW files with an added f projector. That projector was set by agreement with VASP, so a repeat in VASP isn't wholly independent. "}, "run_times": ["melt and quench of 2 cells with the learned potential PET-MAD, 64 runs (154 atoms): 2,703 to 4,880 s each on 4 vCPUs (AMD EPYC).", "r²SCAN relaxation in VASP, 128 runs (154 atoms): 825 to 3,685 s each on 16 vCPUs (AMD EPYC, Intel Xeon).", "HSE06 single point in VASP, 4 runs (154 atoms): 1,452 to 1,565 s each on 16 vCPUs (AMD EPYC)."]}